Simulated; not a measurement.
{"formula": "Li5NbO5", "space_group": "C2/m", "property": "phonon spectrum", "method": {"name": "harmonic phonons by finite displacements in r²SCAN", "program": "Our DFT code for the forces and phonopy 4.13 for the interpolation, with our own scripts for the force constants and sums", "known_error": "In our tests of r²SCAN, 11 of 136 crystals with a measured structure had an imaginary mode, and in 7 crystals whose lowest mode was at 20i to 73i cm⁻¹, VASP's lay within 9 cm⁻¹ of it."}, "notes": ["The force constants are from frozen waves at 14 distinct wavevectors, on a superlattice that is at least 14 Å across.", "The LO–TO splitting is from Born charges and ε∞ found by perturbation theory in our DFT code with r²SCAN.", "The optical frequencies at Γ are without the shift of the longitudinal modes.", "The zone's boundary is listed only where a wave doubles the cell.", "The dispersion's lines are in the reciprocal axes of the conventional cell, and run from Γ up to the wave that doubles the primitive cell. A point with * is interpolated, which is least sure for the lowest branches, and can make a real mode imaginary. At ζ = 0 the longitudinal modes have their shift for that direction.", "A negative frequency is an imaginary one.", "Wavevectors q are in the reciprocal axes of the conventional cell.", "The remaining notes are on the crystal's structure and ground state.", "In a wide-gap oxide of Ti, V, Nb, Ta, Mo or W, the gap in r²SCAN is typically 0 to 15% below the measured edge of absorption, by our tests."], "caution": "Some of these results are doubtful; see the notes after them.", "structure": {"cell": {"a": 9.673, "b": 4.01, "c": 5.788, "beta": 108.77}, "sites": [["Li", "2a", 0, 0, 0], ["Li", "4i", 0.2875, 0, 0.1555], ["Li", "4i", 0.3091, 0, 0.6384], ["Nb", "2c", 0, 0, 0.5], ["O", "2d", 0, 0.5, 0.5], ["O", "4i", 0.1462, 0, 0.3263], ["O", "4i", 0.1576, 0, 0.8179]], "relaxed_in": "r²SCAN", "starting_structure": "a calculated one from the Materials Project"}, "values": {"has_imaginary_modes": true, "most_imaginary_frequency_cm-1": -19, "most_imaginary_at": "q = (1, 0, 0)", "highest_frequency_cm-1": 852, "optical_frequencies_at_gamma_cm-1": [13, 173, 228, 240, 258, 259, 273, 310, 316, 330, 332, 340, 345, 367, 387, 392, 401, 424, 452, 466, 482, 485, 495, 510, 523, 535, 563, 581, 625, 737], "highest_longitudinal_frequency_at_gamma_cm-1": 822, "frequencies_at_zone_boundary_cm-1": {"q = (1, 0, 0)": [-19, 110, 152, 170, 217, 238, 243, 245, 260, 288, 311, 313, 329, 332, 346, 377, 381, 388, 389, 391, 392, 407, 445, 469, 470, 497, 529, 555, 579, 593, 607, 747, 779], "q = (1, 0, 1/2)": [-11, 127, 161, 181, 220, 237, 249, 249, 267, 273, 291, 296, 336, 352, 363, 364, 371, 383, 387, 393, 431, 449, 454, 473, 476, 495, 521, 524, 540, 571, 643, 706, 768], "q = (0, 0, 1/2)": [18, 79, 145, 148, 221, 234, 239, 271, 272, 299, 308, 316, 316, 345, 347, 363, 374, 395, 396, 412, 430, 434, 464, 471, 472, 484, 506, 535, 538, 563, 640, 763, 773], "q = (1/2, 1/2, 1/2)": [114, 139, 157, 191, 243, 245, 262, 263, 288, 292, 308, 317, 332, 352, 365, 368, 387, 403, 411, 421, 432, 451, 451, 483, 491, 503, 513, 547, 591, 605, 658, 669, 851], "q = (1/2, 1/2, 0)": [130, 132, 141, 145, 203, 230, 250, 265, 279, 301, 302, 315, 330, 331, 352, 357, 377, 394, 409, 420, 439, 463, 475, 486, 503, 514, 522, 538, 584, 614, 655, 674, 851]}, "dispersion_cm-1": {"(ζ, 0, 0)": {"ζ = 0": [0, 0, 0, 13, 173, 240, 242, 258, 260, 300, 316, 330, 332, 340, 343, 367, 367, 387, 392, 401, 424, 452, 474, 482, 495, 510, 511, 535, 563, 581, 602, 737, 791], "ζ = 1/2": [-10, 72, 116, 130, 178, 228, 249, 255, 259, 301, 304, 326, 332, 340, 352, 354, 372, 387, 393, 396, 412, 433, 463, 474, 480, 503, 529, 536, 572, 584, 609, 741, 786], "ζ = 1": [-19, 110, 152, 170, 217, 238, 243, 245, 260, 288, 311, 313, 329, 332, 346, 377, 381, 388, 389, 391, 392, 407, 445, 469, 470, 497, 529, 555, 579, 593, 607, 747, 779]}, "(0, ζ, 0)": {"ζ = 0": [0, 0, 0, 173, 187, 228, 240, 259, 259, 273, 310, 316, 330, 332, 345, 367, 386, 392, 401, 424, 452, 466, 479, 482, 485, 495, 511, 523, 535, 581, 625, 737, 822], "ζ = 1/2": [103, 130, 133, 186, 217, 220, 233, 271, 282, 291, 302, 319, 320, 336, 351, 360, 369, 402, 409, 439, 448, 453, 471, 475, 498, 520, 523, 538, 589, 605, 659, 671, 851], "ζ = 1": [-19, 110, 152, 170, 217, 238, 243, 245, 260, 288, 311, 313, 329, 332, 346, 377, 381, 388, 389, 391, 392, 407, 445, 469, 470, 497, 529, 555, 579, 593, 607, 747, 779]}, "(0, 0, ζ)": {"ζ = 0": [0, 0, 0, 13, 178, 237, 240, 258, 264, 296, 310, 316, 330, 332, 340, 363, 367, 387, 392, 401, 424, 452, 482, 482, 488, 503, 511, 530, 563, 581, 620, 737, 793], "ζ = 1/4*": [11, 53, 89, 109, 200, 238, 238, 262, 277, 297, 300, 307, 321, 337, 355, 361, 376, 378, 402, 417, 429, 434, 475, 475, 487, 497, 499, 530, 563, 563, 630, 745, 789], "ζ = 1/2": [18, 79, 145, 148, 221, 234, 239, 271, 272, 299, 308, 316, 316, 345, 347, 363, 374, 395, 396, 412, 430, 434, 464, 471, 472, 484, 506, 535, 538, 563, 640, 763, 773]}}, "density_of_states": {"bin_width_cm-1": 50, "percent_of_modes": [0, 2, 5, 5, 9, 9, 13, 12, 11, 11, 9, 5, 3, 2, 2, 1, 2, 1], "percent_imaginary": "<0.1"}, "mean_frequency_cm-1": null, "zero_point_energy_meV_per_atom": null, "vibrational_entropy_J_per_K_mol_atoms": null, "isochoric_heat_capacity_J_per_K_mol_atoms": null}, "ground_state": {"method": "r²SCAN", "program": "our DFT code", "energy_above_hull_meV_per_atom": 10, "magnetic_order": "none"}, "notes_on_the_results": {"notes": ["There are imaginary modes at 3 of the 14 wavevectors that were calculated. The lowest calculated mode is 19i cm⁻¹ at the zone-boundary point q = (1, 0, 0). It has 99% of its kinetic energy on Nb, and moves the atoms mostly along b. Nb moves furthest. So the crystal would probably distort at 0 K, unless zero-point motion prevents it. Heat can make such a structure stable, which harmonic phonons can't show.", "The sums over the modes don't count as values, since they need every mode to be real. With every imaginary mode taken as a real one of the same size, the sums over the zone give a mean frequency of 389 cm⁻¹, a zero-point energy of 72.4 meV per atom, and at 298 K an entropy of 15.7 and a heat capacity of 18.5 J/(K·mol of atoms).", "The remaining notes are on the crystal's structure and ground state.", "Learned potentials relaxed some other structures of this formula and put them higher, and DFT didn't calculate them, so one may still be lower."]}, "run_times": {"this_property": ["Our DFT code, r²SCAN single point, 104 runs: from 10 s (11 atoms, 128 k-points) to 29 s (22 atoms, 64 k-points) on 4 vCPUs, summing to 33 min.", "Our DFT code, r²SCAN single point, 109 runs (44 atoms, 32 k-points): 10 to 21 s each on 16 vCPUs (AMD EPYC), summing to 27 min.", "Our DFT code, r²SCAN DFPT permittivity and Born charges with their ground state (11 atoms, 100 k-points, further k-points of its own for the field's response): 11 s on 16 vCPUs (AMD EPYC).", "phonopy, phonon spectrum and thermal properties from given force constants (11 atoms): 19 s on 4 vCPUs (Intel Xeon).", "phonopy, phonon density of states from given force constants (11 atoms): 9 s on 4 vCPUs (Intel Xeon).", "phonopy, phonon dispersion from given force constants (11 atoms): 1 s on 4 vCPUs (Intel Xeon).", "Together these used 9.4 vCPU-hours."]}}